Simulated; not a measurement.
{"formula": "C9H8N3O5SV", "space_group": "P2_1/m", "property": "refractive index and optical absorption", "method": {"name": "r²SCAN+rVV10 by independent particles, moved to HSE06's gap, without excitons, local fields, phonons or spin–orbit coupling", "program": "dft", "known_error": "In our tests on three crystals of molecules or rare-gas atoms the refractive index was 6 to 9% too high, partly because their relaxed cells are denser than the measured ones."}, "notes": ["The onsets rest on HSE06's gap, which is too narrow in such crystals, and leave out excitons, which lower a real edge and so take back much of that error, or reverse it. In our two tests, that gap lay 0.3 and 0.4 eV above the measured edge of absorption."], "caution": "The crystal's structure or ground state is in some doubt; see the notes after the results.", "structure": {"cell": {"a": 6.76, "b": 6.575, "c": 12.482, "beta": 93.68}, "sites": [["V", "2e", 0.2438, 0.25, 0.2389], ["C", "2e", 0.2833, 0.25, 0.9067], ["C", "2e", 0.3199, 0.25, 0.0175], ["C", "2e", 0.4583, 0.25, 0.4702], ["C", "2e", 0.4459, 0.25, 0.8425], ["C", "2e", 0.5208, 0.25, 0.0619], ["C", "2e", 0.6399, 0.25, 0.5248], ["C", "2e", 0.6525, 0.25, 0.3318], ["C", "2e", 0.6454, 0.25, 0.888], ["C", "2e", 0.6834, 0.25, -0.0036], ["O", "2e", 0.0822, 0.25, 0.6483], ["O", "2e", 0.1807, 0.25, 0.0859], ["O", "2e", 0.4269, 0.25, 0.7367], ["O", "4f", 0.1347, 0.0471, 0.2799], ["N", "2e", 0.466, 0.25, 0.3614], ["N", "2e", 0.528, 0.25, 0.1696], ["N", "2e", 0.6944, 0.25, 0.2271], ["H", "2e", 0.1328, 0.25, 0.8712], ["H", "2e", 0.2816, 0.25, 0.7063], ["H", "2e", 0.3164, 0.25, 0.5058], ["H", "2e", 0.6705, 0.25, 0.6106], ["H", "2e", 0.7626, 0.25, 0.833], ["H", "2e", 0.8332, 0.25, 0.0331], ["H", "4f", 0.0072, 0.1309, 0.6722], ["S", "2e", 0.8264, 0.25, 0.4379]], "relaxed_in": "r²SCAN+rVV10", "starting_structure": "a measured one from the Crystallography Open Database"}, "values": {"refractive_index_at_long_wavelengths": 2.29, "electronic_permittivity": 5.58, "refractive_index_at_589_nm": 2.45, "refractive_index_at_589_nm_by_polarisation": {"nearly perpendicular to the ab plane": 3.49, "along b": 1.76, "at 9° from a": 2.11}, "birefringence_at_long_wavelengths": 1.368, "birefringence_at_589_nm": 1.729, "abbe_number": null, "onset_of_direct_absorption_at_1_per_μm_eV": 1.41, "onset_above_band_gap_eV": 0.0, "onset_of_direct_absorption_at_10_per_μm_eV": 1.47, "direct_absorption_at_589_nm_per_μm": 32, "efficiency_of_an_ideal_solar_cell_0.5_μm_thick_by_direct_absorption_percent": 32.9}, "ground_state": {"method": "r²SCAN+rVV10", "program": "dft", "energy_above_hull_meV_per_atom": 257, "magnetic_order": "none"}, "notes_on_the_results": {"notes": ["Every transition is moved up by 0.45 eV, which makes the least direct gap 1.41 eV, as in HSE06. That is also its band gap.", "The transition across r²SCAN+rVV10's least direct gap, at Γ, is weak: its Kane energy 2|p|²/m is 0.97 eV, as a mean over polarisations. No transition at that point up to 3.0 eV higher has a mean Kane energy of 1 eV. But absorption is strong just above that gap, so the transition across the least direct gap doesn't describe the edge.", "Some polarisation reaches 1 per μm at 1.41 eV, and at 3.07 eV all of them do, a spread of 1.66 eV. The first polarisation lies nearly perpendicular to the ab plane and the last perpendicular to the bc plane, 80° apart. In between, the strongest absorption falls back to 0.51 per μm, at 2.80 eV.", "Up to 8 eV, the mean ε₂, smoothed by 0.1 eV, has 7 peaks, of which the lowest in energy and the most prominent are 7.7 at 2.0 eV, 2.0 at 2.6 eV, 4.3 at 5.4 eV and 3.0 at 6.1 eV.", "Light of 589 nm lies above the direct gap, so the index there is the real part of a complex one, which we haven't tested and which can change fast with the wavelength. The mean index doesn't rise from 656 nm to 486, where it is 2.72 and 1.73, so it has no Abbe number.", "The mean indices, the absorption, its onsets and the efficiency are from n and k averaged over the three principal polarisations, whose permittivities are the eigenvalues of the complex tensor. The electronic permittivity is the mean of those eigenvalues in the static limit, and so needn't be the mean index squared. At 589 nm the three polarisations have indices of 1.76, 2.11 and 3.49, and coefficients 4πk/λ of 2.0, 0.43 and 95 per μm. The onsets that are given for single polarisations are for linear ones, which needn't be these. Where the polarisations differ much, a real film or powder can be far from their mean, depending on its grains' size and orientation. Strong transitions at lower photon energies push at least one polarisation's ε₁ near or below zero there. Local fields and those transitions' lifetimes would move and weaken that resonance, so the values at this wavelength are only rough.", "Sunlight (AM1.5G) offers 32.6 mA/cm² above the band gap of 1.41 eV, of which a film 500 nm thick on a mirror, with no reflection at its front, absorbs 32.1. With only the radiative loss of a perfect absorber with that gap, a film's efficiency would be 32.9%.", "At photon energies where a polarisation has a negative ε₁ and an ε₂ under 0.05, it reflects light and hardly absorbs it, so its k counts as zero in the absorption, the onsets and the efficiency.", "The remaining notes are on the crystal's structure and ground state.", "Its volume ends 6% smaller than in the measured structure from which it began. The calculation leaves out thermal and zero-point expansion.", "In our tests on crystals of molecules, so narrow a gap in r²SCAN+rVV10 was typically 25 to 40% narrower than HSE06's."]}, "run_times": {"this_property": ["HSE06 single point with band energies (54 atoms, 32 k-points, bands at 4 k-points): 52 s on 32 vCPUs (Intel Xeon).", "HSE06 single point (54 atoms, 32 k-points): 34 s on 32 vCPUs (Intel Xeon).", "r²SCAN+rVV10 single point with independent-particle optics (54 atoms, 64 k-points, 251 bands, k·p interpolation between the k-points): 62 s on 16 vCPUs (Intel Xeon).", "r²SCAN+rVV10 single point with independent-particle optics (54 atoms, 64 k-points, 1 k-point for the optics, 75 empty bands): 60 s on 16 vCPUs (Intel Xeon).", "Together these used 78 vCPU-minutes."]}}